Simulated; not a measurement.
{"formula": "Rb3DyY2Se6", "space_group": "C2/m", "property": "effective masses", "method": {"name": "r²SCAN+rVV10 without spin–orbit coupling or phonons, as the bare bands' conductivity masses, averaged over each edge's carriers at 300 K", "program": "Our DFT code and BoltzTraP2 26.3.1", "known_error": "We have no test with 4f electrons in the core, and in our tests against HSE06 with spin–orbit coupling, r²SCAN's mean masses were 8% off for the electrons of 12 semiconductors and 13% off for the holes of nine, which were mostly too light."}, "notes": ["A carrier's mass is the harmonic mean over directions.", "The distance to the next band is the least at one k-point, among the states within 0.1 eV of the edge.", "Real 4f levels, which are left out, can lie within the gap, and then take the place of a band edge.", "Spin–orbit coupling splits a degenerate valence top, and can make the holes' density-of-states mass lighter.", "Coordinates of k are in the reciprocal axes of the conventional cell.", "The remaining notes are on the crystal's structure and ground state.", "Dy is calculated as trivalent, with its 4f electrons held in the core, so their moment and levels are left out. Its PAW file is pslibrary's, regenerated with an added f projector that was set by agreement with VASP.", "The gap in r²SCAN+rVV10 is usually too narrow, but the 4f levels that are left out, above all Pr's and Tb's, can really lie inside a wide gap, and make the real one narrower still."], "structure": {"cell": {"a": 7.268, "b": 12.587, "c": 8.258, "beta": 107.06}, "sites": [["Rb", "2a", 0, 0, 0], ["Rb", "4g", 0, 0.3332, 0], ["Dy", "2d", 0, 0.5, 0.5], ["Y", "4h", 0, 0.1667, 0.5], ["Se", "4i", 0.2332, 0, 0.6976], ["Se", "8j", 0.2322, 0.3337, 0.6976]], "relaxed_in": "r²SCAN+rVV10", "starting_structure": "a calculated one from the Alexandria database"}, "values": {"electron_mass_mₑ": 0.53, "electron_masses_by_direction_mₑ": {"along a": 0.47, "along b": 0.47, "normal to the ab plane": 0.69}, "electron_density_of_states_mass_mₑ": 1.4, "effective_density_of_conduction_states_at_300_K_per_cm3": 3.9e+19, "conduction_bottom_at": "zone-boundary point k = (0, 1, 0)", "distance_to_the_next_conduction_band_eV": 0.32, "hole_mass_mₑ": 0.75, "hole_masses_by_direction_mₑ": {"along b": 0.53, "along a": 0.54, "normal to the ab plane": 3.5}, "hole_density_of_states_mass_mₑ": 1.4, "effective_density_of_valence_states_at_300_K_per_cm3": 4.4e+19, "valence_top_at": "Γ", "distance_to_the_next_valence_band_eV": 0.0}, "ground_state": {"method": "r²SCAN+rVV10", "program": "our DFT code", "energy_above_hull_meV_per_atom": 0, "magnetic_order_without_4f_moments": "none"}, "notes_on_the_results": {"notes": ["Two bands meet at the valence top, to within 5 meV."]}, "run_times": {"this_property": ["Our DFT code, r²SCAN+rVV10 single point with band energies, 6 runs (12 atoms, 24 k-points): from 10 s (bands at 55 k-points) to 53 s (bands at 320 k-points) on 16 vCPUs (Intel Xeon), summing to 3.2 min.", "BoltzTraP2, band interpolation and Boltzmann transport (12 atoms, 6 bands, 669 irreducible k-points): 26 s on 4 vCPUs (AMD EPYC).", "Together these used 53 vCPU-minutes."]}}